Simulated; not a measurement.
{"formula": "BaSr4Au2O8", "space_group": "I4/mmm", "property": "point defect", "of": {"defect": "Sr vacancy"}, "method": {"name": "r²SCAN supercell at one k-point, searched from several starting structures in PBEsol, corrected for its size, and set against HSE06's band edges", "program": "VASP 6.6.1, with our DFT code for the band edges and the permittivity, and pydefect 0.10.1 for the correction", "known_error": "This sort of defect wasn't checked systematically, but donors' levels deeper than 0.1 eV were 0.4 eV from measured ones on average, and anion vacancies' 0.6 eV, and localised holes were up to 0.8 eV too deep; formation energies were 0.5 eV off for Schottky and Frenkel pairs, nearly all in halides, and a like calculation of neutral oxygen vacancies was 0.8 eV off."}, "notes": ["Charges from +2 to −2 were calculated, in a supercell of 60 atoms whose images lie 10.7 Å apart. There, at one mean-value k-point, away from Γ, VASP relaxed 29 defect structures with PBEsol, and then, with r²SCAN, the best at each charge that the defect held. A relaxation stops, often at its first step in the second functional, once it is predicted to gain under 4 meV more in the first or 8 meV in the second, and that gain is counted. One that runs out of steps may have up to 50 meV left. The size correction (after Kumagai and Oba) uses a static permittivity of 12.4 to 13.4 by axis.", "At a charge of 0 or above, the vacancy's holes can bond the anions around it in many ways. So further starting structures brought those anions together, or moved one towards the empty site. The most promising new structures, if any, were also relaxed in r²SCAN, and count where it finds them clearly lower. A still lower one isn't ruled out.", "The remaining notes are on the crystal's structure and ground state.", "In our tests on compounds of Rh, Ir, Pd, Pt or Au with oxygen or a halogen, the gap in r²SCAN was typically 30 to 50% narrower than HSE06's, which may itself be too wide."], "caution": "Some of these results are doubtful; see the notes after them.", "structure": {"cell": {"a": 8.434, "c": 6.584}, "sites": [["Ba", "2a", 0, 0, 0], ["Sr", "8h", 0.2784, 0.2784, 0], ["Au", "4d", 0, 0.5, 0.25], ["O", "16n", 0, 0.2603, 0.2432]], "relaxed_in": "r²SCAN", "starting_structure": "a calculated one, made by putting other elements into a structure from the Materials Project or the Crystallography Open Database and relaxing it with the learned potential PET-OMat"}, "values": {"host_band_gap_eV": 3.02, "stable_charges": [0, -1, -2], "further_charges_may_be_stable": true, "transition_levels": [{"charges": "0/-1", "above_valence_band_eV": null, "below_conduction_band_eV": null}, {"charges": "-1/-2", "above_valence_band_eV": 0.95, "below_conduction_band_eV": 2.07, "kind": "hole localised at the defect"}], "formation_energy_with_fermi_level_at_valence_band_top_eV": {"0": null, "-1": 3.8, "-2": 4.75}, "formation_energy_with_fermi_level_in_mid_gap_eV": 1.73, "growth_for_these_energies": {"favours_the_defect": "most", "chemical_potentials_from_elements_at_0_K_eV": {"Sr": -4.85}, "in_equilibrium_with": ["elemental Au", "O₂ gas at 1000 K and 1 bar", "solid Ba₂AuO₃ (structure by analogy)"]}, "opposite_growth": {"chemical_potentials_from_elements_at_0_K_eV": {"Sr": -4.85}, "in_equilibrium_with": ["elemental Au", "solid SrO from the Materials Project", "solid Ba₂AuO₃ (structure by analogy)"], "adds_to_formation_energy_eV": 0.01}, "unpaired_electrons": {"-1": 1, "-2": 0}, "capture_of_a_carrier": {"charge_before": -1, "captures": "electron", "zero_phonon_line_eV": 2.07, "relaxation_energy_eV": 0.7, "mean_phonon_energy_meV": 55, "huang_rhys_factor": 12.7, "classical_barrier_to_nonradiative_capture_eV": 0.67, "emission_peak_if_radiative_eV": 1.37, "emission_width_at_300_K_eV": 0.52}}, "ground_state": {"method": "r²SCAN", "program": "our DFT code", "energy_above_hull_meV_per_atom": 0, "magnetic_order": "none"}, "notes_on_the_results": {"notes": ["Aligned by the mean electrostatic potential, HSE06's valence-band top lies 0.87 eV below r²SCAN's, and its conduction-band bottom 0.40 eV above r²SCAN's, whose gap is 1.74 eV with the supercell's settings. These values leave out spin–orbit coupling, which narrows the ground state's gap by 0.04 eV. Unless it is said below, a deep level stays put while those edges move, so its depth changes by that edge's shift.", "The level (0/−1) isn't given: a further hole may well be held like the one before it, but this method can't show how deeply. At the level (−1/−2) the hole is localised on and around one O (one with 1 Au, 1 Ba and 3 Sr neighbours). Its energy is taken from the orbital that it empties, in the distorted cell with that orbital filled, since r²SCAN would spread it out, and moves with the valence-band top from r²SCAN to HSE06. It isn't known whether the defect can turn positive.", "At a charge of −2, its 8 nearest O (at first 2.54 to 2.85 Å away) move about 0.15 Å outwards. At a charge of −1 the defect has the localised hole. 43% of its orbital is on one O, with 26% on one Au and 15% on another O nearby. The first O's bond to Au, of 2.01 Å, shortens by 0.08 Å, its 3 bonds to Sr, of 2.47 to 2.67 Å, lengthen by between 0.06 and 0.18 Å, and its bond to Ba, of 2.68 Å, lengthens by 0.12 Å.", "At a charge of 0 it or the atoms near it can rearrange, but the best such structure that was found misses being stable by 0.19 eV where it comes nearest: one O atom nearby moves 1.0 Å towards the site, and then has 1 O at 1.53 Å, while one other O atom moves 0.9 Å towards the site.", "At a charge of −1 the defect can capture an electron from the conduction-band bottom, which frees 2.07 eV. The atoms then move, by 2.7 amu^½ Å in mass-weighted distance, and give 0.70 eV to phonons, so the emission peaks at 1.37 eV. Of that relaxation, 0.30 eV is the correction for the cell's size, mostly for the ions' polarisation beyond it. The motion and its forces are only those within the cell. By the forces that set off that motion, the phonons' mean energy is 55 meV, and so the Huang–Rhys factor is 13. That makes the band 0.46 eV wide at half its height in the cold, and 0.52 eV at 300 K. The two states' parabolas cross 0.67 eV up, which is the classical barrier to capture without light. Any error in HSE06's gap passes into these energies. Stiff modes rule the phonons' mean energy, so the Huang–Rhys factor is a lower bound. The electron is taken from its band's edge, though by this method it first traps itself in this crystal, by perhaps 0.25 eV, which would lower the zero-phonon line by as much. In our tests in GaN, this method's emission peaks were 0.15 to 0.9 eV too low.", "These further numbers aren't settled. By r²SCAN's own states, at +2, +1, 0, −1 and −2, without the trapped one, (0/−2) lies 0.44 eV above the valence-band top, and the metastable (0/−1) lies 0.63 eV above the valence-band top. A carrier in a wide orbital is counted from its band edge there, and moves with it from r²SCAN to HSE06. The energy of so spread a hole depends on the cell. At its one k-point, the perfect crystal's highest filled level lies 0.19 eV below the valence-band top.", "By this method a hole also traps itself in the perfect crystal, by perhaps 0.27 eV, so no more than the rest of its depth binds it to the defect.", "These numbers aren't settled, and are only for information. With the Fermi level at the valence-band top, the formation energy came out at 3.68 eV or less at a charge of 0. A bound isn't a run's energy, but that of the next charge with a weakly bound carrier added.", "With the Fermi level at the valence-band top, the formation energy is 4.66 eV at a charge of +2 and 6.33 eV at +1. By these runs those charges are never stable, and in a larger cell the defect may not keep them.", "O₂ is taken as no richer than at 1000 K and 1 bar, and all else is at 0 K. With the Fermi level less than 0.64 eV below the conduction-band bottom its energy is below zero, so it would form until it had pushed the Fermi level back.", "Only the nearest neighbours are listed, so longer bonds may be left out. HSE06 often makes so wide a gap too narrow, by a few tenths of an eV or, in the widest, by over 2 eV, so levels may lie further from one edge or both than is given, and one just inside the true gap may be missed. The edges' error also passes into the formation energies of charged states, and of those with a shallow or localised carrier."]}, "run_times": {"this_property": ["Our DFT code, r²SCAN single point (15 atoms, 45 k-points): 9 s on 4 vCPUs (Intel Xeon).", "Our DFT code, HSE06 single point with band energies (15 atoms, 45 k-points, bands at 1 k-point): 44 s on 16 vCPUs (AMD EPYC).", "Our DFT code, r²SCAN single point with band energies (15 atoms, 5×5×5 k-mesh, bands at 4 k-points): 12 s on 4 vCPUs (Intel Xeon).", "Our DFT code, r²SCAN DFPT Γ-point phonons, permittivity and Born charges with their ground state (15 atoms, 4×4×4 k-mesh, further k-points of its own for the field's response): 43 s on 16 vCPUs (AMD EPYC).", "pydefect, finite-size charge corrections, 29 runs: 2 to 4 s each on 4 vCPUs (AMD EPYC), summing to 81 s.", "Its runs, timed or not, include those on the perfect crystal, and any on an element, but not those behind its hull of competing phases."]}}